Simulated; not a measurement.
{"formula": "HfCo4Au", "space_group": "F-43m", "property": "orbital make-up of the electronic states", "method": {"name": "r²SCAN, with Löwdin's projections of the states", "program": "our DFT code", "known_error": "In our tests on 61 crystals, our DFT code and VASP agreed within 0.05 eV on a centre and 1 point on a share nine times in ten, but another choice of orbitals often changes a share by 10 to 60% of itself, and typically moves a centre by 0.1 eV, or by 0.3 for an early metal's d and 0.7 for a metal's p."}, "notes": ["Our DFT code projects the states on free atoms' orbitals, made orthogonal by Löwdin's method, and our own script averages over energy, so counts and shares are approximate.", "A shell's centre is the mean energy of the middle 80% of its filled states, over all its element's atoms, and its marks are the means around their 10% and 90% points. Its count includes its share of the bonds, so a formally empty shell has one too.", "Energies are from the Fermi level, and states are counted down to −12 eV, or −17 for Hf 5d. A shell may have gaps between its marks, so its centre is a mean and needn't be a level. Weight in a distant band can pull a mark far out, and the centre too.", "Densities of states are of both spins, and are converged to about 5%, except beside narrow peaks and in dips. Those at the Fermi level are averaged over about 0.1 eV, so beside a steep edge they take in its tail.", "The rest of the states lies in shells that aren't named, such as most elements' outer s, or in no orbital, as between the atoms. Most metals' empty p shells aren't projected on, so their neighbours' counts and shares take in part of that weight.", "These states are calculated without spin–orbit coupling, which would split Au 5d and Hf 5d.", "The remaining notes are on the crystal's structure and ground state.", "r²SCAN puts the magnetic metals Cr, Fe and Co too low in energy beside many of their compounds, so one that has been made can seem unstable, most of all where that element is among its competing phases.", "r²SCAN can give a metal moments that are too large, or that the real one lacks, and can choose the wrong order."], "structure": {"cell": {"a": 6.827}, "sites": [["Hf", "4a", 0, 0, 0], ["Co", "16e", 0.6259, 0.6259, 0.6259], ["Au", "4c", 0.25, 0.25, 0.25]], "relaxed_in": "r²SCAN", "starting_structure": "a calculated one from the Alexandria database"}, "values": {"filled_shells": {"Hf 5d": {"electrons_per_atom": 3.3, "centre_eV": -2.96, "lower_mark_eV": -6.2, "upper_mark_eV": -0.5}, "Co 3d": {"electrons_per_atom": 7.7, "centre_eV": -2.8, "lower_mark_eV": -4.9, "upper_mark_eV": -0.9}, "Au 5d": {"electrons_per_atom": 9.6, "centre_eV": -5.34, "lower_mark_eV": -6.3, "upper_mark_eV": -2.7}}, "states_at_the_fermi_level_per_eV_per_atom": 1.03, "mean_states_per_eV_per_atom_in_ranges_from_the_fermi_level": {"−1.5 to 0 eV": 0.79, "−0.3 to 0 eV": 0.9, "0 to 0.3 eV": 1.25, "0 to 1.5 eV": 0.89}, "shares_at_the_fermi_level_percent": {"Co 3d": 75, "Hf 5d": 11, "Au 5d": 2, "the rest": 11}, "states_at_the_fermi_level_per_eV_per_atom_of_its_element": {"Hf 5d": 0.68, "Co 3d": 1.16, "Au 5d": 0.13}}, "ground_state": {"method": "r²SCAN", "program": "our DFT code", "energy_above_hull_meV_per_atom": 41, "magnetic_order": "ferromagnetic"}, "notes_on_the_results": {"notes": ["Within 1.5 eV of the Fermi level the density of states, per eV and atom and averaged over about 0.1 eV, is highest (1.49) at +0.60 eV. It stays above half of that from +0.48 to +0.97 eV. Within 1.5 eV of the Fermi level it is lowest (0.32) at +1.15 eV."]}, "run_times": {"this_property": ["Our DFT code, r²SCAN single point with density of states (6 atoms, 9×9×9 k-mesh, 17×17×17 k-mesh for the density of states, spin-polarised): 79 s on 4 vCPUs (AMD EPYC)."]}}